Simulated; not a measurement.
{"property": "XPS core-level shifts at a defect", "host": "monoclinic ZrO₂", "formula": "ZrO2", "space_group": "P2_1/c", "defect": "Cl on a site of O", "symbol": "Cl_O(+3)", "charge": 3, "series": ["Core-level shifts of Cl in monoclinic ZrO₂", "Core-level shifts of the host's atoms around a guest on a site of O in monoclinic ZrO₂"], "method": "Every value is calculated by DFT, and not measured, in the plane-wave PAW program VASP 6.6.1. The cell has 144 sites, on a lattice from r²SCAN in our DFT code, with one mean-value k-point, a cutoff of 410 eV and the PAW files Cl_GW, O and Zr_sv. The start is the lowest state of this charge in an earlier search of many sites, shapes and spins, in r²SCAN and HSE06. Its relaxation is in the meta-GGA r²SCAN, as a closed shell. That state's bonds, charges and core levels are used to choose at most three atoms, within 5.5 Å of the defect. On that structure, r²SCAN, the screened hybrid HSE06 and the GGA PBEsol give each one's binding energy as the difference of two total energies (ΔSCF), without and with a whole core hole. Its electron leaves the cell, the valence electrons relax, and the atoms and the other core electrons are held. The hole has no spin, and there is no spin–orbit coupling. Such an energy holds a constant of the PAW file, so only its shift is given, from a reference in the same supercell. Our own code aligns each cell with the perfect one by its far atoms' core levels, and takes out the potential of a charged defect's images, as Kumagai and Oba's point charges (Phys. Rev. B 89, 195205) in the crystal's calculated static permittivity. Bader charges are from critic2, with the smooth valence density summed in the whole density's basins, so they can differ from all-electron ones. The warm-ups start from neutral atoms' density, which in a charged cell draws a harmless warning from VASP's mixer (BRMIX).", "definitions": "A positive shift is to a higher binding energy. It's that between two peaks of one sample, with one Fermi level, in the limit of few defects. A defect that moves the Fermi level also moves all the peaks together, which isn't counted. A charged defect's own potential is counted, with no screening by free carriers or by a nearby defect of the other sign. The initial-state part is from the Kohn–Sham core level in the ground state, and the screening part is the rest, which is negative where the electrons screen the hole better than at the reference. The final state is the one that an SCF with a closed shell reached, and there are no satellites, widths or intensities. Few atoms lie beside a dilute defect, so a shift doesn't show that its peak could be seen. A small v is a vacancy.", "lab_check": "This method missed its lab check, whose mark was a mean miss of 25%. On 36 shifts of a host's atom with one or two known bonds changed, r²SCAN's mean miss was 0.63 eV, or 56% of the measured shifts' mean size (59% in HSE06 and 52% in PBEsol). Of the 34 that were measured at 0.3 eV or more, it gave 33 the right sign and 1 almost no shift, but it gave the smaller shift of Si–H in silicon the wrong sign. All are lines of O, C, Si, Ge or As, so no metal's line was checked, and none was measured at a lone defect in a bulk crystal. They are of the same bond at a surface, at an interface or in a film, where its strain, screening and charge differ. Our shift was too large in 13 of the 14 where our defect was charged (mostly O–H), and too small in 15 of the 22 where it was neutral. On 6 shifts between two forms of a guest, mostly in heavily doped or implanted samples, r²SCAN's mean miss was 2.55 eV (89%), with every sign right. Most of that miss is from two shifts in SiO₂ between forms of opposite charge, which it made about 2.5 times too large.", "known_error": "In our tests in r²SCAN, a cell about twice as large moved 35 shifts at 16 charged defects by a mean 0.02 eV (1.5% of their mean size) and at most 0.08, and 12 shifts at 6 neutral ones by a mean 0.04 eV (6%) and at most 0.15, at a deep defect in silicon. A cutoff of 600 eV with harder PAW files for the light elements moved 20 shifts by a mean 0.01 eV (0.7%). Like atoms' core levels in the perfect cells differ by up to 0.04 eV, and mostly by under 0.01, so a shift of under 0.1 eV means little. Searching 61 defects again, with three times the random moves, found a lower state at 7 of their 183 stable charges (4%).", "notes": ["In the search for starts, the same atoms had a lower state as another defect, so this one is metastable."], "lines": [{"line": "Cl 2p", "atom": "Cl1", "which": "the defect's own Cl", "neighbours_in_r²SCAN": "2 O at 1.80 to 2.10 Å and 5 Zr at 2.50 to 3.30 Å", "Bader_charge_in_r²SCAN_e": 0.01, "against": "the line of Cl_O(+1) in the same crystal", "shift_eV": {"r²SCAN": 2.2, "HSE06": 2.5, "PBEsol": 2.09}, "agreement_between_methods": "The three methods agree on the sign. They span 0.41 eV, or 18% of their mean size.", "parts_in_r²SCAN_eV": {"initial_state": 2.75, "screening": -0.55}, "alignment_and_images_included_in_r²SCAN_eV": 0.33, "reference_sites_in_r²SCAN": [{"neighbours": "5 Zr at 2.43 to 3.29 Å and 9 O at 2.64 to 3.04 Å", "Bader_charge_e": -0.68}]}, {"line": "Zr 3d", "atom": "Zr7", "which": "the Zr whose bonds the defect changes most, or one of several such, which is on or near a site of its own, 2.4 Å from the nearest part of the defect", "neighbours_in_r²SCAN": "6 O at 2.00 to 2.30 Å and 1 Cl at 2.50 Å", "Bader_charge_in_r²SCAN_e": 2.59, "against": "the line of Zr in the perfect crystal", "shift_eV": {"r²SCAN": 0.72, "HSE06": 0.79, "PBEsol": 0.68}, "agreement_between_methods": "The three methods agree on the sign. They span 0.11 eV, or 15% of their mean size.", "parts_in_r²SCAN_eV": {"initial_state": 0.76, "screening": -0.04}, "alignment_and_images_included_in_r²SCAN_eV": 0.54, "reference_sites_in_r²SCAN": [{"neighbours": "7 O at 2.05 to 2.27 Å", "Bader_charge_e": 2.66}]}, {"line": "O 1s", "atom": "O2", "which": "the O whose bonds the defect changes most, or one of several such, which is on or near a site of its own, 1.8 Å from the nearest part of the defect", "neighbours_in_r²SCAN": "1 Cl at 1.80 Å and 3 Zr at 2.21 to 2.39 Å", "Bader_charge_in_r²SCAN_e": -0.98, "against": "the line of O on the same kind of site in the perfect crystal", "shift_eV": {"r²SCAN": 2.04, "HSE06": 2.18, "PBEsol": 1.94}, "shift_from_the_mean_line_of_all_its_sites_eV": {"r²SCAN": 1.82, "HSE06": 1.93, "PBEsol": 1.71}, "agreement_between_methods": "The three methods agree on the sign. They span 0.24 eV, or 12% of their mean size.", "parts_in_r²SCAN_eV": {"initial_state": 2.58, "screening": -0.54}, "alignment_and_images_included_in_r²SCAN_eV": 0.54, "reference_sites_in_r²SCAN": [{"share": 0.5, "neighbours": "4 Zr at 2.15 to 2.27 Å", "Bader_charge_e": -1.36, "shift_from_the_mean_eV": 0.22}, {"is_this_atom's": true, "share": 0.5, "neighbours": "3 Zr at 2.05 to 2.16 Å", "Bader_charge_e": -1.3, "shift_from_the_mean_eV": -0.22}]}], "structure_in_r²SCAN": {"shape": "One Cl lies between the sites, with 2 O at 1.80 to 2.10 Å and 3 Zr at 2.50 to 2.88 Å. A 3-fold site of O is empty, 1.58 Å from the Cl. The empty site of O is of kind 2 of 2, which has 3 Zr at 2.05 to 2.16 Å in the perfect crystal.", "largest_force_eV_per_Å": 0.03, "triplet_above_the_closed_shell_at_this_structure_and_k_point_eV": 2.78, "nearest_and_most_shifted_atoms": {"columns": "atom, x, y and z (Å from the defect's middle), Bader charge (e), and initial-state shift (eV; Cl 2p, O 1s and Zr 3d) from its own site in the perfect crystal, or for one of the defect's own atoms from its reference", "rows": ["Cl1 0.029 0.406 -0.679 +0.01 +2.75", "O2 -0.482 2.075 -0.229 -0.98 +2.58", "O3 0.397 -1.276 -1.877 -1.15 +1.44", "O4 2.014 -0.875 1.523 -1.37 +0.85", "Zr5 1.283 -2.124 -0.092 +2.62 +0.70", "Zr6 0.748 0.340 2.710 +2.64 +0.66", "Zr7 -2.173 0.686 0.480 +2.59 +0.76", "O8 -1.043 1.236 2.177 -1.31 +0.82", "O9 -0.068 1.486 -3.054 -1.29 +0.41", "Zr10 1.667 0.319 -2.745 +2.66 +0.70", "O11 -0.611 -2.862 -0.195 -1.31 +0.65", "O12 -0.451 -1.242 3.223 -1.31 +0.51", "O13 2.306 1.806 -1.277 -1.35 +0.40", "O14 -2.525 -0.814 -0.977 -1.34 +0.55", "O15 1.790 1.822 1.381 -1.35 +0.55", "O16 2.745 -0.798 -1.060 -1.35 +0.47", "O17 -2.899 -0.857 1.646 -1.34 +0.76", "O18 -3.475 1.871 1.433 -1.32 +0.89", "O19 2.259 -3.492 -1.254 -1.33 +0.84"]}, "references": {"Cl_O(+1)": "One Cl lies 0.68 Å from a 3-fold site of O, with 3 Zr at 2.43 to 2.63 Å and 9 O at 2.64 to 3.04 Å. The site of O that holds Cl is of kind 2 of 2, which has 3 Zr at 2.05 to 2.16 Å in the perfect crystal."}, "primitive_cell_Å": ["5.1534 0.0000 -0.0098", "0.0000 5.2249 0.0000", "-0.8617 0.0000 5.2606"], "supercell_matrix": [[-1, -2, -1], [1, -2, 1], [-2, 1, 1]], "nearest_image_Å": 12.5}, "run_times": ["r²SCAN relaxation in VASP, with core levels and a triplet's single point, 2 runs (144 atoms): 1,216 to 2,804 s each on 16 vCPUs (AMD EPYC).", "r²SCAN relaxation of the perfect cell in VASP, with core levels and Bader charges (144 atoms): 405 s on 16 vCPUs (AMD EPYC).", "r²SCAN single point in VASP, and its Bader charges in critic2, 3 runs (144 atoms): 238 to 341 s each on 16 vCPUs (AMD EPYC, Intel Xeon).", "r²SCAN single points without a core hole and with each, in VASP, from a semilocal warm-up, 4 runs (144 atoms): 319 to 837 s each on 16 vCPUs (AMD EPYC, Intel Xeon).", "HSE06 single point without a core hole, in VASP, from a semilocal warm-up, 3 runs (144 atoms): 642 to 1,351 s each on 16 vCPUs (AMD EPYC, Intel Xeon).", "HSE06 single point with a core hole, in VASP, from a semilocal warm-up, 7 runs (144 atoms): 825 to 1,559 s each on 16 vCPUs (AMD EPYC, Intel Xeon).", "PBEsol single points without a core hole and with each, in VASP, from a semilocal warm-up, 4 runs (144 atoms): 167 to 525 s each on 16 vCPUs (AMD EPYC).", "PBEsol single point without a core hole, in VASP, from a semilocal warm-up (144 atoms): 140 s on 16 vCPUs (AMD EPYC)."]}